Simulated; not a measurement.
{"formula": "Na3Mg2RhO6", "space_group": "C2/m", "property": "effective masses", "method": {"name": "r²SCAN without spin–orbit coupling or phonons, as the bare bands' conductivity masses, averaged over each edge's carriers at 300 K", "program": "The DFT code and BoltzTraP2 26.3.1", "known_error": "Our tests don't cover masses that fail their checks, or that are from a gap under 0.1 eV."}, "notes": ["Carrier masses, by BoltzTraP2 on the DFT code's bands in r²SCAN without spin–orbit coupling, whose gap is 0.08 eV. They are averaged over the carriers in all of a band edge's valleys at 300 K, with one relaxation time. The figures in these notes are only a guide, and aren't given as values.", "Values are capped at 50 mₑ. A heavier mass is only rough, and the interpolation's noise can make it far too light.", "The remaining notes are on the crystal's structure and ground state.", "r²SCAN can choose the wrong magnetic order, or give one to a crystal that really has none."], "caution": "Some of these results are doubtful; see the notes after them.", "values": {"electron_mass_mₑ": null, "hole_mass_mₑ": null}, "structure": {"cell": {"a": 5.24, "b": 9.146, "c": 5.587, "beta": 108.26}, "sites": [["Na", "2a", 0, 0, 0], ["Na", "4g", 0, 0.3303, 0], ["Mg", "4h", 0, 0.1686, 0.5], ["Rh", "2d", 0, 0.5, 0.5], ["O", "4i", 0.254, 0, 0.7], ["O", "8j", 0.2276, 0.3401, 0.7051]], "relaxed_in": "r²SCAN", "starting_structure": "a calculated one from the Alexandria database"}, "ground_state": {"method": "r²SCAN", "program": "dft", "energy_above_hull_meV_per_atom": 0, "magnetic_order": "antiferromagnetic", "kind_of_order_is_decided_in_this_method": false}, "notes_on_the_results": {"notes": ["Electrons: 1.11 mₑ along a, 1.21 along b and 520 normal to the ab plane, with a harmonic mean of 1.74. Their density-of-states mass, with all bands and valleys, is 3.76 mₑ. At the edge's own wavevector, the next band of its spin lies 0.31 eV higher. Among the states within 0.1 eV of the edge, that vertical distance falls to about 0.12 eV.", "Holes: 1.16 mₑ along b, 1.81 along a and 180 normal to the ab plane, with a harmonic mean of 2.11. Their density-of-states mass, with all bands and valleys, is 7.01 mₑ. At the edge's own wavevector, the next band of its spin lies 0.60 eV lower. Among the states within 0.1 eV of the edge, that vertical distance falls to about 0.42 eV.", "The magnetic cell is twice as large as the crystal's primitive cell. That folds the bands, so the next band can be the same one, brought from another wavevector.", "With a gap under 0.1 eV the masses are unsure, since a slight error in the levels could close it, or change a light mass greatly.", "The remaining notes are on the crystal's structure and ground state.", "The magnetic order is undecided, since the lowest states are too close to rank with confidence.", "Without a U, the gap in r²SCAN of a compound with moments on an open d shell can be several times too narrow.", "The ground state leaves out spin–orbit coupling, which is strong on Rh, and can change or remove the moments, and with them the order and any gap."]}, "run_times": {"this_property": ["r²SCAN single point with band energies, 6 runs (24 atoms, 400 k-points, spin-polarised): from 28 s (bands at 2 k-points) to 95 s (bands at 278 k-points) on 16 vCPUs, summing to 5.4 min.", "BoltzTraP2, band interpolation and Boltzmann transport (24 atoms, 8 bands, 581 irreducible k-points): 13 s on 4 vCPUs (AMD EPYC).", "Together these used 87 vCPU-minutes."]}}